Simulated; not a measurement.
{"formula": "NaTl3Th2Se6", "space_group": "C2/m", "property": "orbital make-up of the electronic states", "method": {"name": "r²SCAN+rVV10, with Löwdin's projections of the states", "program": "our DFT code", "known_error": "In our tests on 61 crystals, our DFT code and VASP agreed within 0.05 eV on a centre and 1 point on a share nine times in ten, but another choice of orbitals often changes a share by 10 to 60% of itself, and typically moves a centre by 0.1 eV, or by 0.3 for an early metal's d and 0.7 for a metal's p."}, "notes": ["Our DFT code projects the states on free atoms' orbitals, made orthogonal by Löwdin's method, and our own script averages over energy, so counts and shares are approximate.", "A shell's centre is the mean energy of the middle 80% of its filled states, over all its element's atoms, and its marks are the means around their 10% and 90% points. Its count includes its share of the bonds, so a formally empty shell has one too.", "Energies are from the valence-band top, and states are counted down to −12 eV, or −17 for Tl 6s, Tl 6p, Th 6d and Se 4p. A shell may have gaps between its marks, so its centre is a mean and needn't be a level. Weight in a distant band can pull a mark far out, and the centre too.", "The shares of the highest filled and the lowest empty state are means over any states that are degenerate with them. Those within 0.3 eV can differ, since a flatter band nearby can outweigh that state.", "In reality the 5f states of Th are much changed by spin–orbit coupling and by correlation, which are left out, so their figures are only a rough guide.", "The rest of the states lies in shells that aren't named, such as most elements' outer s, or in no orbital, as between the atoms. Most metals' empty p shells aren't projected on, so their neighbours' counts and shares take in part of that weight.", "The d shell of Th is wide enough to take in part of the neighbours' states, so its weight in the filled states can be too high.", "The f shell of Th is empty in the free atom, so its count is mixed in from other states, and its weight in the filled states depends much on the projection.", "r²SCAN puts the empty f levels of Th too low, so their share of the lowest empty states can be too high.", "These states are calculated without spin–orbit coupling, which would split Se 4p, Th 5f, Th 6d and Tl 6p.", "The remaining notes are on the crystal's structure and ground state.", "The gap in r²SCAN+rVV10 is typically 20 to 30% too narrow, by our tests."], "values": {"filled_shells": {"Tl 6s": {"electrons_per_atom": 1.9, "centre_eV": -4.47, "lower_mark_eV": -5.8, "upper_mark_eV": -0.9}, "Tl 6p": {"electrons_per_atom": 0.9, "centre_eV": null, "lower_mark_eV": null, "upper_mark_eV": -1.4}, "Th 6d": {"electrons_per_atom": 2.3, "centre_eV": null, "lower_mark_eV": null, "upper_mark_eV": -1.2}, "Th 5f": {"electrons_per_atom": 0.6, "centre_eV": -1.56, "lower_mark_eV": -3.1, "upper_mark_eV": -0.7}, "Se 4p": {"electrons_per_atom": 4.6, "centre_eV": -2.08, "lower_mark_eV": -3.8, "upper_mark_eV": -0.8}}, "shares_within_0.3_eV_of_the_valence_band_top_percent": {"Se 4p": 67, "Tl 6s": 17, "Th 6d": 8, "Th 5f": 5, "Tl 6p": 1, "the rest": 2}, "shares_within_0.3_eV_of_the_conduction_band_bottom_percent": {"Th 6d": 44, "Th 5f": 26, "Tl 6p": 14, "Se 4p": 7, "the rest": 8}, "shares_of_the_highest_filled_state_percent": {"Se 4p": 61, "Tl 6s": 19, "Th 5f": 10, "Th 6d": 6, "Tl 6p": 1, "the rest": 3}, "shares_of_the_lowest_empty_state_percent": {"Th 6d": 70, "Se 4p": 12, "Th 5f": 5, "the rest": 13}}, "structure": {"cell": {"a": 19.772, "b": 4.305, "c": 9.069, "beta": 108.91}, "sites": [["Na", "2a", 0, 0, 0], ["Tl", "2c", 0, 0, 0.5], ["Tl", "4i", 0.3461, 0, 0.1758], ["Th", "4i", 0.3386, 0, 0.6837], ["Se", "4i", 0.1683, 0, 0.1059], ["Se", "4i", 0.177, 0, 0.5512], ["Se", "4i", 0.485, 0, 0.7592]], "relaxed_in": "r²SCAN+rVV10", "starting_structure": "a calculated one from the Alexandria database"}, "ground_state": {"method": "r²SCAN+rVV10", "program": "our DFT code", "energy_above_hull_meV_per_atom": 42, "magnetic_order": "none"}, "notes_on_the_results": {"notes": ["Part of Tl 6p lies far down, among the s bands, which pull its lower mark down to −12.1 eV, and can pull its centre too, which comes out at −3.94 eV, so neither is given as a value.", "Part of Th 6d lies far down, among the s bands, which pull its lower mark down to −11.5 eV, and can pull its centre too, which comes out at −3.47 eV, so neither is given as a value."]}, "run_times": {"this_property": ["Our DFT code, r²SCAN+rVV10 single point with density of states (12 atoms, 108 k-points, 1,183-point k-mesh for the density of states): 2.5 min on 16 vCPUs (Intel Xeon)."]}}